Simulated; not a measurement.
{"step": "Al(CH3CH(CH2)CH3)Cl* → AlCl* + CH3CH(CH2)CH3*", "abbreviations": {"CH3CH(CH2)CH3": "isobutyl, C4H9"}, "face": "RhAl(110)", "about": "Part of a network of reactions for the thermal atomic layer deposition of RhAl on itself. The slab was cut from the crystal at rev-vdW-DF2's lattice (a = 2.990 Å), and is 6.4 Å thick, with its lowest 50% of atoms held and Al and Rh outermost. In rev-vdW-DF2 it had the lowest surface energy of 8 endings of 5 low-index faces that aren't polar, each in its smallest cell, at chemical potentials midway between those of the film's equilibria with its two neighbouring solids. In rev-vdW-DF2's tests of this slab with Cl, CO and an adatom, a finer k-mesh than the energies' moved an energy of adsorption by up to 0.04 eV (2.3%), a wider cell (where the site was the same) by 0.009 eV (0.5%), and more held layers by 0.06 eV (3.7%), where the percentages are of those energies' mean size.", "method": "Plane-wave PAW DFT in our DFT code. rev-vdW-DF2 made the structures and vibrations, from starts that learned potentials proposed, and r²SCAN+rVV10, optB88-vdW and RPBE are single points on those structures. optB88-vdW is close kin to rev-vdW-DF2, so their agreement shows little, and RPBE has no dispersion, so it binds large fragments too weakly. A star marks what is adsorbed. Each fragment is alone in its cell on a clean face, where a film that grows is crowded and rough. Energies are electronic, with no zero-point energy unless they say so. The slab is Al32Rh32, with its lowest 32 atoms held, in a cell of 1.01 nm² by 25 Å, with a dipole correction. Its k-mesh is 2×2 shifted for structures and 3×3 for energies, which are extrapolated from a Gaussian smearing of 0.2 eV. Each energy had a search for lower electronic states. rev-vdW-DF2's also tested for a magnet, and the other methods have spin only where it found one. Wavenumbers are with the slab held still, so by the reduced mass the stretch of a bond to one of its atoms is too low, by up to about half where that atom is much the lighter. Reactants and products are each at their lowest found, and apart, from runs that aren't among those timed here. Atoms count as bonded within 1.22 times the sum of their covalent radii plus 0.1 Å, and hollows of different stacking aren't told apart.", "search": "The learned potential PET-MAD began 18 scans and 40 guesses with the bonds half made, and refined the lowest, which it also tried at 24 other places. Another learned potential climbed from 32 copies of the lowest tops. DFT tried 3 of the lowest paths, and a lower one may exist. Moves between sites and conformers are taken to be faster than the step. One calculator jumped between all these structures, which is the likely cause of any warning on its trajectory's energy.", "known_errors": ["Against 15 barriers of small molecules on Ru, Rh, Ir and NiAl, derived from measurements (three are those of functionals that match molecular beams, one of them RPBE), the mean absolute error was 0.41 eV (46% of the mean size) in rev-vdW-DF2, 0.50 (55%) in r²SCAN+rVV10, 0.35 (39%) in optB88-vdW and 0.16 (18%) in RPBE. On average rev-vdW-DF2 put the 7 from the gas 0.56 eV (77%) too low, the 5 splittings on the surface 0.29 eV (31%) too low and the 3 recombinations 0.28 eV (22%) too high. In rev-vdW-DF2, 29 differences between them of over 0.2 eV (0.87 on average) were 58% off, and 86% had the right sign. So rev-vdW-DF2 missed our pass mark (0.2 eV and 25%, with differences under 50% off and 85% right in sign). RPBE met it. Trends between faces are barely tested. No measured case had a halogen, a precursor or a large ligand, or was on Mo or a silicide.", "In all 26 whole reactions that were checked against tabulated enthalpies (of metal halides, carbonyls and RuO₄), all four methods put the way from the gaseous precursor to the film too far uphill, by a mean 1.6 to 1.9 eV a molecule (47% to 57% of the mean size). Their spread doesn't show this error, and how it's shared among the steps is unknown.", "A random 162 steps were searched again on PET-MAD alone, about three times as hard and from another seed. In rev-vdW-DF2 its top was over 0.1 eV lower (about 14% of a typical barrier) in 24, and that much higher in 11. Only 10 of the lower ones were converged saddles that lead to the products, and those were at most 0.5 eV lower.", "As a test of the program alone, VASP made r²SCAN+rVV10 single points on the same structures for 1099 steps of smaller fragments without spin. Its barriers differed from our DFT code's by a mean 0.004 eV (0.6% of their mean size), and by at most 0.03."], "outcome": "The top is a saddle that was converged on DFT's forces, with a negative curvature along its mode. DFT relaxations from its two sides gave the structures before and after it. Those could stop at 0.05 eV/Å, so either may be a shelf and no true minimum.", "top_above_the_reactants_eV": {"rev-vdW-DF2": 0.45, "r²SCAN+rVV10": 0.34, "optB88-vdW": 0.51, "RPBE": 0.73, "range": "0.39 eV, 77% of their mean size (0.17 eV without RPBE)"}, "reaction_energy_eV": {"rev-vdW-DF2": 0.03, "r²SCAN+rVV10": -0.04, "optB88-vdW": 0.11, "RPBE": 0.11, "range": "0.15 eV, of values near zero (0.15 eV without RPBE)", "signs": "differ"}, "rates": {"about": "By transition-state theory, at kT/h over the highest in free energy of the top and the two sides, with no tunnelling, diffusion or count of equivalent paths. Where two fragments meet, a constant is per site, and is to be multiplied by both coverages. The adsorbate's atoms vibrate harmonically on a rigid slab, with imaginary modes and those under 50 cm⁻¹ raised to that, which understates the entropy of what is loosely bound.", "°C": [200, 300, 400], "forward": {"rev-vdW-DF2_zero_point_change_to_the_top_eV": -0.07, "rev-vdW-DF2_prefactor_over_the_top_at_300_°C_per_s": "9.8e+11", "log10_rate_constant_per_s": {"rev-vdW-DF2": [7.9, 8.6, 9.1], "r²SCAN+rVV10": [9.0, 9.6, 9.9], "optB88-vdW": [7.2, 8.1, 8.7], "RPBE": [4.9, 6.2, 7.0], "range": [4.1, 3.4, 2.9], "range_without_RPBE": [1.8, 1.5, 1.2]}}, "backward": {"rev-vdW-DF2_zero_point_change_to_the_top_eV": -0.05, "rev-vdW-DF2_prefactor_over_the_top_at_300_°C_per_s": "1.3e+12", "log10_rate_constant_per_s": {"rev-vdW-DF2": [8.1, 8.8, 9.3], "r²SCAN+rVV10": [8.5, 9.2, 9.6], "optB88-vdW": [8.4, 9.1, 9.5], "RPBE": [6.1, 7.1, 7.9], "range": [2.4, 2.1, 1.7], "range_without_RPBE": [0.4, 0.4, 0.3]}}}, "in_rev-vdW-DF2": {"apart": {"Al(CH3CH(CH2)CH3)Cl*": "Al to 2 Al and 2 Rh; Cl to 1 Al", "AlCl*": "Al to 2 Al and 2 Rh", "CH3CH(CH2)CH3*": "C to 1 Rh"}, "along_the_path": {"before": {"eV_against_the_top_on_the_structures_mesh": -0.47, "parting_Al1–C2_Å": 1.98, "bonded": "Al to 2 Al and 2 Rh; Cl to 1 Al"}, "top": {"eV_against_the_top_on_the_structures_mesh": 0.0, "parting_Al1–C2_Å": 2.65, "bonded": "Al to 2 Al and 2 Rh; C to 1 Al"}, "after": {"eV_against_the_top_on_the_structures_mesh": -0.19, "parting_Al1–C2_Å": 3.46, "bonded": "Al to 2 Al and 2 Rh; C to 1 Al and 1 Rh"}}, "at_the_top": {"bonds_to_the_slab_Å": {"Al1–Rh(s)": [2.45, 2.48], "Al1–Al(s)": [2.64, 2.99], "C2–Al(s)": [2.13]}, "own_bonds_Å": {"C2–C5": 1.54, "C5–H6": 1.14, "C5–C7": 1.52, "C5–C11": 1.53, "Al1–Cl15": 2.12}, "bader_charge_e": 0.31, "bader_charges_e": {"Al1": 1.81, "C2": -0.69, "C5": 0.07, "C7": 0.01, "C11": 0.02, "Cl15": -0.81}, "work_function_eV": {"clean": 5.05, "with_it": 4.91}, "d_band_centre_of_the_bonded_atoms_when_clean_eV": -1.61, "largest_move_of_a_slab_atom_Å": 0.15, "wavenumbers_cm-1": "130i 52 55 66 81 107 149 158 171 200 236 250 302 365 397 480 524 541 801 873 914 938 967 1032 1112 1136 1164 1217 1261 1340 1346 1366 1422 1425 1439 1446 2412 2620 2854 2920 2923 2980 2985 2997 3005", "structure_Å": "Al1 0.00 0.00 1.82; C2 2.26 -1.35 2.14; H3 3.33 -1.06 1.94; H4 2.02 -0.63 2.96; C5 2.25 -2.78 2.70; H6 2.33 -3.51 1.82; C7 0.95 -3.13 3.42; H8 0.85 -2.52 4.33; H9 0.07 -2.94 2.79; H10 0.93 -4.19 3.71; C11 3.47 -3.07 3.58; H12 3.44 -2.42 4.47; H13 4.41 -2.87 3.05; H14 3.48 -4.12 3.92; Cl15 -0.44 0.32 3.87; Al(s) -1.94 1.31 -0.03; Al(s) 1.61 -1.21 0.12; Rh(s) 0.67 1.28 -0.15; Rh(s) -1.02 -1.13 -0.13"}}, "run_times": ["a search for a fragment's poses with the learned potential PET-MAD (79 atoms): 493 s on 16 vCPUs (Intel Xeon).", "a search for a step's saddles with the learned potential PET-MAD (79 atoms): 799 s on 16 vCPUs (Intel Xeon).", "rev-vdW-DF2 search for a saddle and its ends in our DFT code, with the learned potential PET-MAD choosing the steps, 2 runs (79 atoms): 325 to 415 s each on 16 vCPUs (AMD EPYC).", "rev-vdW-DF2 relaxation of a slab in our DFT code (64 atoms): 21 s on 16 vCPUs (AMD EPYC).", "rev-vdW-DF2 single point on a slab in our DFT code, with a search for lower electronic states, 3 runs (64 to 79 atoms): 12 to 261 s each on 16 vCPUs (AMD EPYC).", "r²SCAN+rVV10 single point on a slab in our DFT code, with a search for lower electronic states, 2 runs (64 to 79 atoms): 72 to 159 s each on 16 vCPUs (AMD EPYC).", "optB88-vdW single point on a slab in our DFT code, with a search for lower electronic states, 2 runs (64 to 79 atoms): 21 to 52 s each on 16 vCPUs (AMD EPYC).", "RPBE single point on a slab in our DFT code, with a search for lower electronic states, 2 runs (64 to 79 atoms): 18 to 64 s each on 16 vCPUs (AMD EPYC, Intel Xeon).", "searches for saddles and their ends with a learned potential, and not DFT (79 atoms): 33 s on one shared H100.", "rev-vdW-DF2 force constants of an adsorbate by finite differences in our DFT code, 3 runs (79 atoms): 302 to 616 s each on 16 vCPUs (AMD EPYC, Intel Xeon)."]}